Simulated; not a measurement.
{"formula": "Pd7Pt", "space_group": "Fm-3m", "property": "magnetic moments under pressure", "method": {"name": "r²SCAN, from cells of slightly less and more volume with the shape and atoms relaxed, at 0 K", "program": "dft", "known_error": "In our tests of r²SCAN on three strongly magnetic metals, the net moment's fall with pressure was within 12% of the measured one in two of them, but three times too small in YFe₂, and in 29 crystals whose d ln m/d ln V was 1 or more, another meta-GGA found no magnetic order in half, and typically differed by a factor of two in the rest."}, "notes": ["The values leave out spin–orbit coupling.", "The remaining notes are on the crystal's structure and ground state.", "The magnetic orders were compared without spin–orbit coupling, which is strong on Pt, and can change which is lowest."], "caution": "The crystal's structure or ground state is in some doubt; see the notes after the results.", "values": {"log_moment_slope_with_log_volume": 2.41, "hydrostatic_bulk_modulus_GPa": 190}, "structure": {"cell": {"a": 7.833}, "sites": [["Pd", "4a", 0, 0, 0], ["Pd", "24d", 0, 0.25, 0.25], ["Pt", "4b", 0.5, 0.5, 0.5]], "relaxed_in": "r²SCAN", "starting_structure": "a calculated one from the Alexandria database"}, "ground_state": {"method": "r²SCAN", "program": "dft", "energy_above_hull_meV_per_atom": 0, "magnetic_order": "ferromagnetic"}, "notes_on_the_results": {"notes": ["With 2% less and more volume (steps of 0.02 in ln V), and the shape and atoms relaxed, in the same magnetic order, the pressure changes by +4.00 and −3.60 GPa, which is a bulk modulus of 190 GPa.", "The integral of the spin density's size, which is 0.42 μB per atom, changes by −5.46% when squeezed and by +4.19% when stretched, so d ln m/d ln V is 2.41. The net moment changes by −0.156 and +0.117 μB per formula unit.", "The remaining notes are on the crystal's structure and ground state.", "DFT often gives a metal weak moments that the real one lacks, so this one's may not be real."]}, "run_times": {"this_property": ["r²SCAN relaxation in a fixed cell, 3 runs (8 atoms, 9×9×9 k-mesh, spin-polarised, 1 step): 5 to 7 s each on 16 vCPUs (AMD EPYC), summing to 18 s."]}}